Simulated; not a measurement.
{"formula": "SnBr2", "space_group": "Pnma", "property": "a calculation that gave no result", "of": {"calculation": "a search for hops corrected by DFT", "settings": {"ion": "Sn", "by": "vacancy", "directions": 3}}, "method": {"name": "a search for hops corrected by DFT, for the crystal as relaxed in r²SCAN+rVV10", "program": "UPET 0.3.1, and the DFT code"}, "notes": ["The remaining notes are on the crystal's structure and ground state.", "The gap of a halide in r²SCAN+rVV10 is typically 25 to 35% too narrow, by our tests."], "structure": {"cell": {"a": 8.574, "b": 4.181, "c": 10.433}, "sites": [["Sn", "4c", 0.1246, 0.25, 0.1684], ["Br", "4c", 0.0118, 0.25, 0.6799], ["Br", "4c", 0.3334, 0.25, 0.4483]], "relaxed_in": "r²SCAN+rVV10", "starting_structure": "a calculated one from the Materials Project"}, "ground_state": {"method": "r²SCAN+rVV10", "program": "dft", "energy_above_hull_meV_per_atom": 0, "magnetic_order": "none"}, "notes_on_the_results": {"notes": ["No barrier is given for Sn by vacancies in all three directions, since DFT didn't settle the saddle in 10 steps from the learned potential's structure. The search ran in the learned potential PET-MAD, in a supercell of 48 atoms that repeats every 12.0 Å, with the crystal's lattice held. The vacancy is made by removing Sn²⁺, against a uniform background charge. Energies are counted from the vacancy's lowest form, and the potential's values, in the same supercell, are in brackets. Those values and all of the potential's other figures below come from structures that the potential relaxed and DFT didn't. The hops calculated in r²SCAN+rVV10 are one of 6.02 Å along ⟨122⟩, with its saddle at 1.51 eV (1.37); one of 4.61 Å, at 1.93 eV (0.38). DFT's steps broke off before they had settled the saddle at 1.93 eV, so that energy is only the last step's, and is no result. The potential's own energies, on structures that it relaxed and DFT didn't, give 0.92 eV in this supercell. DFT has no energy for the saddle that limits the path, so none of its figures counts as a value. The potential's own figures are also in doubt, since the top of a hop that may decide the barrier changes from 0.38 to 1.46 eV between supercells of 48 and 288 atoms. Within one search, any second potential only recalculates the energies, with no atom moved, and its figures aren't given here."]}, "run_times": {"this_calculation": ["The learned potential PET-MAD, relaxations and nudged elastic bands for a vacancy's hops, then single points of the smaller cell in PET-OMat (47 atoms, at least 4 paths, minima and saddles relaxed again with 287 atoms): 12 min on 16 vCPUs (AMD EPYC).", "The learned potential PET-MAD, finite-difference Hessian to precondition DFT's steps, 3 runs (47 atoms): 23 to 38 s each on 4 vCPUs (AMD EPYC), summing to 94 s.", "r²SCAN+rVV10 single point, 16 runs (47 atoms, 1 k-point, charged cell): 15 to 24 s each on 4 vCPUs (AMD EPYC), summing to 5.3 min.", "Together these used 3.6 vCPU-hours."]}}